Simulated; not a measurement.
{"series": "Core levels after a step on several surfaces: first Ti(NMe₂)₄ binds at X–H and loses NMe₂ as HNMe₂; and in this step the grafted group loses NMe₂ as HNMe₂ to another X–H", "what_changes": "the surface", "about": "These values are gathered from the members' own records, and the series may have further members that aren't given here. A pair of members is compared in the methods that have both. The methods disagree on it if two put it in opposite orders, each by more than any stated margin, and it's otherwise too close to tell if one is within that margin. Signs are counted likewise. A percentage is null where the mean size is within the margin. Agreement between methods doesn't show that they're right.", "quantities": [{"quantity": "Ti 2p3/2 binding energy from the clean face's vacuum level, in eV", "methods_and_checks": ["Plane-wave PAW DFT in VASP 6.6.1, as the difference of total energies with and without a core hole, corrected on a surface for the hole's periodic images. Each functional takes the same structure, which r²SCAN+rVV10 in our DFT code relaxed, mostly from a learned potential's proposal. Each element's binding energies are tied to one measured line, so the functionals' agreement on their size shows little, and it's their changes between members that test them. The runs have a frozen core, and on our test molecules r²SCAN's 2p shifts of Al, Si, P and S were on average 6 to 7% larger than all-electron PySCF's, by up to 0.6 eV, and some metals' were off by as large a share or more. A small shift whose initial- and final-state parts nearly cancel can be off by a larger one. A member with unlike atoms of an element gives the sort that its note names. Unless the quantity names an element, that atom can be of another element from one member to the next, as the one that binds comes first. Outside metals each face has its own zero, its vacuum level, so a change of binding energy between faces includes that of their potentials, and spectra wouldn't show it as it stands. Members can differ in their site and coverage, and their own records have the known errors."], "members": [{"member": "amorphous Ta₂O₅ with 4.7 OH per nm²", "note": "2p3/2 of Ti in C4H12N2Ti, bonded to 2 N, and to 3 O of the surface; its sort is unchecked against measurements", "r²SCAN": 460.95, "HSE06": 460.97, "PBEsol": 460.64}, {"member": "hydroxylated anatase TiO₂(001), with 4.7 terminal OH per nm²", "note": "2p3/2 of Ti in C4H12N2Ti, bonded to 2 N, and to 3 O of the surface; its sort is unchecked against measurements", "r²SCAN": 462.34, "HSE06": 462.43, "PBEsol": 461.99}, {"member": "hydroxylated hexagonal La₂O₃(0001), with 10.0 OH per nm²", "note": "2p3/2 of Ti in C4H12N2Ti, bonded to 2 N, and to 2 O of the surface; its own record has a doubt; its sort is unchecked against measurements. Its energy was slow to settle, as La₂O₃'s is without a hole too.", "r²SCAN": 459.6, "HSE06": 459.64, "PBEsol": 459.3}], "agreement": {"margin": 0.1, "all methods": {"on_each_member's_sign": {"agree": 3, "disagree": 0}, "on_each_pair's_order": {"agree": 3, "disagree": 0}}, "HSE06 against r²SCAN": {"on_each_member's_sign": {"agree": 3, "disagree": 0}, "on_each_pair's_order": {"agree": 3, "disagree": 0}, "mean_difference": 0.05, "mean_absolute_difference_as_percent_of_the_mean_size": 0.0, "mean_absolute_difference_in_changes_between_members_as_percent_of_their_mean_size": 2.6}, "PBEsol against r²SCAN": {"on_each_member's_sign": {"agree": 3, "disagree": 0}, "on_each_pair's_order": {"agree": 3, "disagree": 0}, "mean_difference": -0.32, "mean_absolute_difference_as_percent_of_the_mean_size": 0.1, "mean_absolute_difference_in_changes_between_members_as_percent_of_their_mean_size": 1.8}}}, {"quantity": "N 1s binding energy from the clean face's vacuum level, in eV", "methods_and_checks": ["Plane-wave PAW DFT in VASP 6.6.1, as the difference of total energies with and without a core hole, corrected on a surface for the hole's periodic images. Each functional takes the same structure, which r²SCAN+rVV10 in our DFT code relaxed, mostly from a learned potential's proposal. Each element's binding energies are tied to one measured line, so the functionals' agreement on their size shows little, and it's their changes between members that test them. The runs have a frozen core, and on our test molecules r²SCAN's 2p shifts of Al, Si, P and S were on average 6 to 7% larger than all-electron PySCF's, by up to 0.6 eV, and some metals' were off by as large a share or more. A small shift whose initial- and final-state parts nearly cancel can be off by a larger one. A member with unlike atoms of an element gives the sort that its note names. Unless the quantity names an element, that atom can be of another element from one member to the next, as the one that binds comes first. Outside metals each face has its own zero, its vacuum level, so a change of binding energy between faces includes that of their potentials, and spectra wouldn't show it as it stands. Members can differ in their site and coverage, and their own records have the known errors."], "members": [{"member": "amorphous Ta₂O₅ with 4.7 OH per nm²", "note": "1s of N in C4H12N2Ti, bonded to 2 C and Ti; its sort is unchecked against measurements", "r²SCAN": 402.32, "HSE06": 402.38, "PBEsol": 402.47}, {"member": "hydroxylated anatase TiO₂(001), with 4.7 terminal OH per nm²", "note": "1s of N in C4H12N2Ti, bonded to 2 C and Ti, and to Ti of the surface; its sort is unchecked against measurements", "r²SCAN": 403.66, "HSE06": 403.8, "PBEsol": 403.76}, {"member": "hydroxylated hexagonal La₂O₃(0001), with 10.0 OH per nm²", "note": "1s of N in C4H12N2Ti, bonded to 2 C and Ti; its own record has a doubt; its sort is unchecked against measurements. Its energy was slow to settle, as La₂O₃'s is without a hole too.", "r²SCAN": 401.57, "HSE06": 401.64, "PBEsol": 401.68}], "agreement": {"margin": 0.1, "all methods": {"on_each_member's_sign": {"agree": 3, "disagree": 0}, "on_each_pair's_order": {"agree": 3, "disagree": 0}}, "HSE06 against r²SCAN": {"on_each_member's_sign": {"agree": 3, "disagree": 0}, "on_each_pair's_order": {"agree": 3, "disagree": 0}, "mean_difference": 0.09, "mean_absolute_difference_as_percent_of_the_mean_size": 0.0, "mean_absolute_difference_in_changes_between_members_as_percent_of_their_mean_size": 3.8}, "PBEsol against r²SCAN": {"on_each_member's_sign": {"agree": 3, "disagree": 0}, "on_each_pair's_order": {"agree": 3, "disagree": 0}, "mean_difference": 0.12, "mean_absolute_difference_as_percent_of_the_mean_size": 0.0, "mean_absolute_difference_in_changes_between_members_as_percent_of_their_mean_size": 2.4}}}, {"quantity": "C 1s binding energy from the clean face's vacuum level, in eV", "methods_and_checks": ["Plane-wave PAW DFT in VASP 6.6.1, as the difference of total energies with and without a core hole, corrected on a surface for the hole's periodic images. Each functional takes the same structure, which r²SCAN+rVV10 in our DFT code relaxed, mostly from a learned potential's proposal. Each element's binding energies are tied to one measured line, so the functionals' agreement on their size shows little, and it's their changes between members that test them. The runs have a frozen core, and on our test molecules r²SCAN's 2p shifts of Al, Si, P and S were on average 6 to 7% larger than all-electron PySCF's, by up to 0.6 eV, and some metals' were off by as large a share or more. A small shift whose initial- and final-state parts nearly cancel can be off by a larger one. A member with unlike atoms of an element gives the sort that its note names. Unless the quantity names an element, that atom can be of another element from one member to the next, as the one that binds comes first. Outside metals each face has its own zero, its vacuum level, so a change of binding energy between faces includes that of their potentials, and spectra wouldn't show it as it stands. Members can differ in their site and coverage, and their own records have the known errors."], "members": [{"member": "amorphous Ta₂O₅ with 4.7 OH per nm²", "note": "1s of C in C4H12N2Ti, bonded to 3 H and N; its sort is unchecked against measurements", "r²SCAN": 289.99, "HSE06": 290.01, "PBEsol": 289.94}, {"member": "hydroxylated anatase TiO₂(001), with 4.7 terminal OH per nm²", "note": "1s of C in C4H12N2Ti, bonded to 3 H and N; its sort is unchecked against measurements", "r²SCAN": 290.96, "HSE06": 291.03, "PBEsol": 290.92}, {"member": "hydroxylated hexagonal La₂O₃(0001), with 10.0 OH per nm²", "note": "1s of C in C4H12N2Ti, bonded to 3 H and N; its own record has a doubt; its sort is unchecked against measurements. Its energy was slow to settle, as La₂O₃'s is without a hole too.", "r²SCAN": 289.76, "HSE06": 289.81, "PBEsol": 289.66}], "agreement": {"margin": 0.1, "all methods": {"on_each_member's_sign": {"agree": 3, "disagree": 0}, "on_each_pair's_order": {"agree": 3, "disagree": 0}}, "HSE06 against r²SCAN": {"on_each_member's_sign": {"agree": 3, "disagree": 0}, "on_each_pair's_order": {"agree": 3, "disagree": 0}, "mean_difference": 0.0467, "mean_absolute_difference_as_percent_of_the_mean_size": 0.0, "mean_absolute_difference_in_changes_between_members_as_percent_of_their_mean_size": 4.2}, "PBEsol against r²SCAN": {"on_each_member's_sign": {"agree": 3, "disagree": 0}, "on_each_pair's_order": {"agree": 3, "disagree": 0}, "mean_difference": -0.0633, "mean_absolute_difference_as_percent_of_the_mean_size": 0.0, "mean_absolute_difference_in_changes_between_members_as_percent_of_their_mean_size": 5.0}}}, {"quantity": "shift from the substrate's own line, of a surface atom that the species has changed, in eV", "methods_and_checks": ["Plane-wave PAW DFT in VASP 6.6.1, as the difference of total energies with and without a core hole, corrected on a surface for the hole's periodic images. Each functional takes the same structure, which r²SCAN+rVV10 in our DFT code relaxed, mostly from a learned potential's proposal. Each element's binding energies are tied to one measured line, so the functionals' agreement on their size shows little, and it's their changes between members that test them. The runs have a frozen core, and on our test molecules r²SCAN's 2p shifts of Al, Si, P and S were on average 6 to 7% larger than all-electron PySCF's, by up to 0.6 eV, and some metals' were off by as large a share or more. A small shift whose initial- and final-state parts nearly cancel can be off by a larger one. A member with unlike atoms of an element gives the sort that its note names. Unless the quantity names an element, that atom can be of another element from one member to the next, as the one that binds comes first. Outside metals each face has its own zero, its vacuum level, so a change of binding energy between faces includes that of their potentials, and spectra wouldn't show it as it stands. Members can differ in their site and coverage, and their own records have the known errors."], "members": [{"member": "amorphous Ta₂O₅ with 4.7 OH per nm²", "note": "1s of surface O bonded to Ta, and to Ti of the species; its sort is unchecked against measurements", "r²SCAN": -0.78, "HSE06": -0.85, "PBEsol": -0.77}, {"member": "hydroxylated anatase TiO₂(001), with 4.7 terminal OH per nm²", "note": "1s of surface O bonded to Ti, and to Ti of the species; its sort is unchecked against measurements", "r²SCAN": 0.21, "HSE06": 0.15, "PBEsol": 0.23}, {"member": "hydroxylated hexagonal La₂O₃(0001), with 10.0 OH per nm²", "note": "1s of surface O bonded to 2 La, and to Ti of the species; its own record has a doubt; its sort is unchecked against measurements. Its energy was slow to settle, as La₂O₃'s is without a hole too.", "r²SCAN": 1.06, "HSE06": 1.11, "PBEsol": 0.93}], "agreement": {"margin": 0.1, "all methods": {"on_each_member's_sign": {"agree": 3, "disagree": 0}, "on_each_pair's_order": {"agree": 3, "disagree": 0}}, "HSE06 against r²SCAN": {"on_each_member's_sign": {"agree": 3, "disagree": 0}, "on_each_pair's_order": {"agree": 3, "disagree": 0}, "mean_difference": -0.0267, "mean_absolute_difference_as_percent_of_the_mean_size": 8.8, "mean_absolute_difference_in_changes_between_members_as_percent_of_their_mean_size": 6.5}, "PBEsol against r²SCAN": {"on_each_member's_sign": {"agree": 3, "disagree": 0}, "on_each_pair's_order": {"agree": 3, "disagree": 0}, "mean_difference": -0.0333, "mean_absolute_difference_as_percent_of_the_mean_size": 7.8, "mean_absolute_difference_in_changes_between_members_as_percent_of_their_mean_size": 8.2}}}]}